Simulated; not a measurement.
{"formula": "C22H24CoN4O8", "space_group": "P-1", "property": "electric field gradients and quadrupole couplings", "method": {"name": "r²SCAN+rVV10", "program": "dft", "known_error": "In our tests on 74 crystals, none a known magnet or with a U, 83 quadrupole couplings lay typically 10% from the measured ones, but small ones can be far off, and in four salts with nearly degenerate d orbitals Fe's Mössbauer splittings were mostly 1.6 to 3 times too large."}, "notes": ["The gradients are for atoms at rest. Vzz is the tensor's principal value of largest size. A coupling is the size of eQVzz/h, for the isotope's tabulated quadrupole moment Q (Stone, IAEA, INDC(NDS)-0833, 2021). A site's number counts its element's sites in the structure's order.", "The gradients are those of the magnetic state, whose order, uneven filling of the orbitals or slight distortion can give a site a gradient or an asymmetry that the structure's symmetry forbids. Where it makes a site's atoms differ, the largest is given. An NQR line leaves out the hyperfine field of that order, which would split it.", "Our tests had no ²H, and no ¹⁴N in a molecule. Where water or a CH₃, NH₃ or NH₄ group turns, a measured coupling is an average, and can be far smaller.", "The remaining notes are on the crystal's structure and ground state.", "Without a U, the gap in r²SCAN+rVV10 of a compound with moments on an open d shell can be several times too narrow.", "r²SCAN+rVV10 can choose the wrong magnetic order, or give one to a crystal that really has none."], "caution": "Some of these results are doubtful; see the notes after them.", "values": {"sites": {"N1": {"Vzz_1e21_V_per_m2": -5.22, "asymmetry": 0.57, "isotope": "14N", "quadrupole_coupling_size_MHz": 2.58, "highest_NQR_line_MHz": 2.3}, "N2": {"Vzz_1e21_V_per_m2": -6.0, "asymmetry": 0.12, "isotope": "14N", "quadrupole_coupling_size_MHz": 2.97, "highest_NQR_line_MHz": 2.31}, "H1": {"Vzz_1e21_V_per_m2": 2.86, "asymmetry": 0.06, "isotope": "2H", "quadrupole_coupling_size_MHz": 0.197, "highest_NQR_line_MHz": 0.151}, "H2": {"Vzz_1e21_V_per_m2": 3.8, "asymmetry": 0.1, "isotope": "2H", "quadrupole_coupling_size_MHz": 0.263, "highest_NQR_line_MHz": 0.203}, "H3": {"Vzz_1e21_V_per_m2": 2.91, "asymmetry": 0.07, "isotope": "2H", "quadrupole_coupling_size_MHz": 0.201, "highest_NQR_line_MHz": 0.154}, "H4": {"Vzz_1e21_V_per_m2": 2.87, "asymmetry": 0.09, "isotope": "2H", "quadrupole_coupling_size_MHz": 0.198, "highest_NQR_line_MHz": 0.153}, "H5": {"Vzz_1e21_V_per_m2": 3.25, "asymmetry": 0.13, "isotope": "2H", "quadrupole_coupling_size_MHz": 0.225, "highest_NQR_line_MHz": 0.176}, "H6": {"Vzz_1e21_V_per_m2": 3.19, "asymmetry": 0.13, "isotope": "2H", "quadrupole_coupling_size_MHz": 0.221, "highest_NQR_line_MHz": 0.173}, "H7": {"Vzz_1e21_V_per_m2": 2.88, "asymmetry": 0.07, "isotope": "2H", "quadrupole_coupling_size_MHz": 0.199, "highest_NQR_line_MHz": 0.153}, "H8": {"Vzz_1e21_V_per_m2": 2.8, "asymmetry": 0.07, "isotope": "2H", "quadrupole_coupling_size_MHz": 0.193, "highest_NQR_line_MHz": 0.148}, "H9": {"Vzz_1e21_V_per_m2": 2.97, "asymmetry": 0.15, "isotope": "2H", "quadrupole_coupling_size_MHz": 0.205, "highest_NQR_line_MHz": 0.161}, "H10": {"Vzz_1e21_V_per_m2": 2.93, "asymmetry": 0.08, "isotope": "2H", "quadrupole_coupling_size_MHz": 0.202, "highest_NQR_line_MHz": 0.156}, "H11": {"Vzz_1e21_V_per_m2": 2.48, "asymmetry": 0.04, "isotope": "2H", "quadrupole_coupling_size_MHz": 0.172, "highest_NQR_line_MHz": 0.131}, "H12": {"Vzz_1e21_V_per_m2": 2.87, "asymmetry": 0.08, "isotope": "2H", "quadrupole_coupling_size_MHz": 0.198, "highest_NQR_line_MHz": 0.153}, "Co": {"Vzz_1e21_V_per_m2": 11.5, "asymmetry": 0.26, "Vzz_axis": "at 57° to its shortest bond (to O)", "isotope": "59Co", "quadrupole_coupling_size_MHz": 117, "highest_NQR_line_MHz": 24.9}, "C1": {"Vzz_1e21_V_per_m2": 2.56, "asymmetry": 0.27}, "C2": {"Vzz_1e21_V_per_m2": 2.75, "asymmetry": 0.04}, "C3": {"Vzz_1e21_V_per_m2": -2.23, "asymmetry": 0.17}, "C4": {"Vzz_1e21_V_per_m2": -2.4, "asymmetry": 0.25}, "C5": {"Vzz_1e21_V_per_m2": 2.85, "asymmetry": 0.05}, "C6": {"Vzz_1e21_V_per_m2": -2.73, "asymmetry": 0.42}, "C7": {"Vzz_1e21_V_per_m2": 4.04, "asymmetry": 0.39}, "C8": {"Vzz_1e21_V_per_m2": 2.26, "asymmetry": 0.42}, "C9": {"Vzz_1e21_V_per_m2": 2.81, "asymmetry": 0.26}, "C10": {"Vzz_1e21_V_per_m2": -2.97, "asymmetry": 0.39}, "C11": {"Vzz_1e21_V_per_m2": 2.54, "asymmetry": 0.21}, "O1": {"Vzz_1e21_V_per_m2": -10.9, "asymmetry": 0.68, "isotope": "17O", "quadrupole_coupling_size_MHz": 6.72, "highest_NQR_line_MHz": 1.88}, "O2": {"Vzz_1e21_V_per_m2": -13.1, "asymmetry": 0.87, "isotope": "17O", "quadrupole_coupling_size_MHz": 8.12, "highest_NQR_line_MHz": 2.19}, "O3": {"Vzz_1e21_V_per_m2": -12.8, "asymmetry": 0.67, "isotope": "17O", "quadrupole_coupling_size_MHz": 7.9, "highest_NQR_line_MHz": 2.21}, "O4": {"Vzz_1e21_V_per_m2": -11.5, "asymmetry": 0.54, "isotope": "17O", "quadrupole_coupling_size_MHz": 7.15, "highest_NQR_line_MHz": 2.04}}}, "structure": {"cell": {"a": 7.286, "b": 8.823, "c": 9.205, "alpha": 79.23, "beta": 80.43, "gamma": 70.46}, "sites": [["N", "2i", 0.1507, 0.9506, 0.7898], ["N", "2i", 0.297, 0.7894, 0.6162], ["H", "2i", 0.047, 0.295, 0.7031], ["H", "2i", 0.0469, 0.5987, 0.0448], ["H", "2i", 0.1117, 0.4098, 0.4385], ["H", "2i", 0.2354, 0.6935, 0.8427], ["H", "2i", 0.2322, 0.4396, 0.0492], ["H", "2i", 0.2134, 0.7066, 0.1069], ["H", "2i", 0.2666, 0.2338, 0.2477], ["H", "2i", 0.2785, 0.7262, 0.3476], ["H", "2i", 0.3712, 0.7953, 0.0666], ["H", "2i", 0.3684, 0.9343, 0.31], ["H", "2i", 0.3876, 0.0575, 0.9089], ["H", "2i", 0.4563, 0.4728, 0.2464], ["Co", "1a", 0, 0, 0], ["C", "2i", 0.115, 0.2164, 0.6188], ["C", "2i", 0.1516, 0.2795, 0.4712], ["C", "2i", 0.1682, 0.0477, 0.6541], ["C", "2i", 0.2287, 0.8001, 0.7616], ["C", "2i", 0.2414, 0.1789, 0.3615], ["C", "2i", 0.2589, 0.9478, 0.5428], ["C", "2i", 0.3003, 0.1681, 0.9588], ["C", "2i", 0.2982, 0.011, 0.3952], ["C", "2i", 0.3778, 0.6287, 0.4136], ["C", "2i", 0.3987, 0.6431, 0.5574], ["C", "2i", 0.4791, 0.4856, 0.3562], ["O", "2i", 0.1208, 0.1868, 0.9961], ["O", "2i", 0.156, 0.5333, 0.1006], ["O", "2i", 0.2299, 0.8141, 0.1001], ["O", "2i", 0.386, 0.2648, 0.9744]], "relaxed_in": "r²SCAN+rVV10", "starting_structure": "a measured one from the Crystallography Open Database"}, "ground_state": {"method": "r²SCAN+rVV10", "program": "dft", "energy_above_hull_meV_per_atom": 158, "magnetic_order": "ferromagnetic", "kind_of_order_is_decided_in_this_method": false}, "notes_on_the_results": {"notes": ["By Löwdin's projections, Co's d orbitals hold 7.26 electrons, and dxy + dx²−y² − (dxz + dyz)/2 − dz² is +0.39, with z along the axis of Vzz. These counts move charge from anions to cations, so they compare only between sites with like neighbours, and to about 0.03 electron. A positive imbalance makes Vzz more positive, but uneven p orbitals, which aren't counted, often outweigh it.", "Where the asymmetry is near 1, Vzz's sign and axis say little.", "The remaining notes are on the crystal's structure and ground state.", "Its volume ends 6% smaller than in the measured structure from which it began. The calculation leaves out thermal and zero-point expansion.", "The magnetic order is undecided, since the lowest states are too close to rank with confidence. The spins lie 7.3 Å or more apart and hardly couple, so they would be paramagnetic at all but the lowest temperatures."]}, "run_times": {"this_property": ["r²SCAN+rVV10 single point with electric field gradients (59 atoms, 90 k-points, spin-polarised): 2.8 min on 16 vCPUs (AMD EPYC).", "r²SCAN+rVV10 single point (59 atoms, 90 k-points, spin-polarised): 4.0 min on 16 vCPUs (AMD EPYC).", "Together these used 1.8 vCPU-hours."]}}